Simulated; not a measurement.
{"formula": "CaV0.25Ti0.75O3", "space_group": "Pnma", "property": "random alloy", "of": {"alloy": "CaV1-xTixO3", "x": 0.75}, "method": {"name": "r²SCAN+U (U = 1.4 eV on Ti and 1 eV on V) on a special quasirandom cell of 80 atoms, at 0 K and without the entropy of mixing; the gap is HSE06's without spin–orbit coupling, from that cell's highest filled level to its lowest empty one", "program": "The DFT code, and icet 4.0 for the arrangement", "known_error": "In our tests on seven magnetic oxides of Ti or V, HSE06's gap was 0.9 to 2.2 eV wider than the measured one."}, "notes": ["The gap is that of one small arrangement, whose outermost levels may lie on a few atoms, so it can differ in a larger cell.", "In our tests two codes' mixing energies differed by up to 1.3 meV per atom, which here would be 0.03 eV in the interaction parameter.", "HSE06 can hold up the moments of an open d shell, and open a false gap in a compound that is really a metal, or make a real gap far too wide.", "r²SCAN+U can choose the wrong magnetic order for an end member, or give one to a crystal that really has none.", "The cell holds only 4 V atoms, so it is a rough stand-in for a random alloy.", "The distances are means over each shared site's 6 nearest atoms.", "The formation energy is relative to fcc Ca, Ti's fitted energy, V's fitted energy and O₂'s fitted energy."], "caution": "Some of these results are doubtful; see the notes after them.", "structure": {"cell": {"a": 5.422, "b": 7.636, "c": 5.354}, "sites": [["Ca", "4c", 0.0406, 0.25, 0.4924], [{"V": 0.25, "Ti": 0.75}, "4a", 0, 0, 0], ["O", "4c", 0.4809, 0.25, 0.5753], ["O", "8d", 0.2123, 0.5393, 0.7062]], "relaxed_in": "r²SCAN+U", "starting_structure": "one between the relaxed CaVO3 and CaTiO3, both begun in the structure of CaVO3, which is a calculated one from the Materials Project"}, "values": {"band_gap_eV": 2.4, "mixing_energy_meV_per_atom": 2.4, "interaction_parameter_eV_per_shared_site": 0.064, "formation_energy_eV_per_atom": -3.324, "net_spin_moment_μB_per_atom": 0.0, "mean_sizes_of_spin_moments_in_atomic_spheres_μB": {"V": 0.76}, "density_g_per_cm3": 4.1, "volume_Å3_per_atom": 11.08, "volume_above_vegards_law_percent": 0.1, "mean_nearest_neighbour_distances_Å": {"V–O": 1.94, "Ti–O": 1.96}}, "ground_state": {"method": "r²SCAN+U", "program": "dft", "energy_above_hull_meV_per_atom": 2}, "notes_on_the_results": {"notes": ["The cell's spins were started in the antiferromagnetic order that was found for CaVO3, with its ions' orbitals filled as in the end members. No other start was tried, so a lower state may exist, and a real alloy's spins may be disordered. The mixing energy is taken from each end member's own lowest state, which for CaTiO3 has no moments.", "A U can give moments to a compound with one d electron that really has none, as it does the metal SrVO₃, and VO₂, whose ions really pair. An end member here has similarly small moments, so the alloy's values may share that doubt.", "The structure is the supercell's average, in CaVO3's symmetry, and the atoms lie up to 0.09 Å from its sites. A learned potential took the relaxation's first steps, and DFT finished it."]}, "run_times": {"this_property": ["r²SCAN+U single point, 5 runs (20 atoms): from 13 s (150 k-points, light settings) to 21 s (36 k-points, spin-polarised) on 4 vCPUs (AMD EPYC), summing to 77 s.", "r²SCAN+U single point, 22 runs (spin-polarised): from 10 s (20 atoms, 192 k-points, light settings) to 60 s (40 atoms, 96 k-points, light settings) on 16 vCPUs, summing to 9.4 min.", "r²SCAN+U search for the lowest filling of the orbitals, 2 runs (20 atoms, 18 k-points, spin-polarised, light settings): 15 s to 5.1 min each on 4 vCPUs (AMD EPYC).", "r²SCAN+U relaxation, 2 runs (20 atoms, spin-polarised): 18 s (96 k-points, 10 steps) and 42 s (200 k-points, 8 steps) on 16 vCPUs (AMD EPYC).", "r²SCAN+U single point with band energies, 3 runs (20 atoms, 200 k-points, spin-polarised): from 16 s (bands at 10 k-points) to 32 s (bands at 181 k-points) on 16 vCPUs (AMD EPYC), summing to 73 s.", "The learned potential PET-MAD, first guess at the structure, which DFT may not use (20 atoms): 13 s on 4 vCPUs (AMD EPYC).", "r²SCAN+U single point, 2 runs (20 atoms): 33 s (36 k-points, spin-polarised) and 49 s (200 k-points) on 4 vCPUs (Intel Xeon).", "r²SCAN+U single point (80 atoms, 48 k-points, spin-polarised): 7.4 min on 16 vCPUs (Intel Xeon).", "r²SCAN+U relaxation (20 atoms, 36 k-points, 5 steps): 31 s on 4 vCPUs (Intel Xeon).", "r²SCAN+U relaxation (80 atoms, 3×3×3 k-mesh, spin-polarised, 7 steps): 8.6 min on 16 vCPUs (Intel Xeon).", "r²SCAN+U single point with band energies, 5 runs: from 17 s (20 atoms, 200 k-points, bands at 72 k-points) to 19 min (80 atoms, 48 k-points, bands at 120 k-points, spin-polarised) on 16 vCPUs, summing to 37 min.", "The learned potential PET-OMat, relaxations of the shaken end members, with the choice of their supercell (80 atoms): 48 s on 4 vCPUs (AMD EPYC).", "icet and the learned potential PET-OMat, search for a special quasirandom structure, and its relaxation to start DFT from (80 atoms): 50 s on 4 vCPUs (AMD EPYC).", "HSE06 single point with band energies (80 atoms, 8 k-points, bands at 3 k-points, spin-polarised): 5.7 min on 32 vCPUs (Intel Xeon).", "Together these used 21 vCPU-hours.", "Its runs, timed or not, include those on its pure end members."]}}